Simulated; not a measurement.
{"formula": "RbMnBr3", "space_group": "P6_3cm", "property": "dielectric response", "method": {"name": "r²SCAN+U+rVV10 (U = 1.7 eV on Mn) finite displacements for the vibrations and the Born charges, by forces and Berry phases, and HSE06 perturbation theory for the electronic permittivity, at 0 K, in its magnetic order and averaged over that order's domains", "program": "dft", "known_error": "In our tests of this method on magnetic insulators in which HSE06 gave a value, most of them with a U, the electronic permittivity was typically 5% from the measured one (12 crystals, whose mean errors reached 10%), and the static one typically 7% (15, many measured at room temperature, whose mean errors reached 21%)."}, "notes": ["Perturbation theory here doesn't take r²SCAN with spin, so the electronic permittivity is HSE06's, on the same structure.", "The indices and the reflectance, at normal incidence, hold well below the gap and above the vibrations, and the polarisability is by Clausius and Mossotti's relation. A single permittivity is a mean over directions, and the single index and the reflectance follow from the mean electronic permittivity. The principal indices are listed lowest first, and the birefringence is their spread.", "Tensors have x along a and y in the plane of a and b, and a Born tensor is that of the atom at its site's listed position, with a row for each direction of the field. An element's sites are numbered in the structure's order.", "The listed frequencies are harmonic, at Γ and transverse, with each degenerate set given once. Stability away from Γ wasn't calculated.", "The static permittivity is for a cell that keeps its shape, so it leaves out any part from a piezoelectric strain.", "The remaining notes are on the crystal's structure and ground state.", "In our tests on five chlorides and bromides, the gap in r²SCAN with a U was up to 1.5 eV too narrow.", "r²SCAN+U+rVV10 can choose the wrong magnetic order, or give one to a crystal that really has none."], "caution": "Some of these results are doubtful; see the notes after them.", "structure": {"cell": {"a": 12.806, "c": 6.483}, "sites": [["Rb", "6c", 0.3354, 0, 0], ["Mn", "2a", 0, 0, 0.1787], ["Mn", "4b", "1/3", "2/3", 0.2949], ["Br", "6c", 0.1668, 0, 0.4264], ["Br", "12d", 0.1673, 0.499, 0.5464]], "relaxed_in": "r²SCAN+U+rVV10 (U = 1.7 eV on Mn)", "starting_structure": "a calculated one from the Open Quantum Materials Database"}, "values": {"static_permittivity": 8.46, "electronic_permittivity": 3.17, "ionic_permittivity": 5.29, "refractive_index": 1.78, "principal_refractive_indices": [1.762, 1.762, 1.819], "birefringence": 0.057, "reflectance_below_the_gap": 0.079, "electronic_polarisability_Å3_per_formula_unit": 15.4, "static_permittivity_tensor": [[7.78, 0, 0], [0, 7.78, 0], [0, 0, 9.82]], "electronic_permittivity_tensor": [[3.1, 0, 0], [0, 3.1, 0], [0, 0, 3.31]], "born_charges_e": [{"site": "Rb", "mean": 1.32, "tensor": [[1.35, 0, -0.06], [0, 1.37, 0], [-0.03, 0, 1.25]]}, {"site": "Mn1", "mean": 2.18, "tensor": [[1.89, 0, 0], [0, 1.89, 0], [0, 0, 2.75]]}, {"site": "Mn2", "mean": 2.17, "tensor": [[1.88, 0.01, 0], [-0.01, 1.88, 0], [0, 0, 2.75]]}, {"site": "Br1", "mean": -1.17, "tensor": [[-1.43, 0, 0.07], [0, -0.74, 0], [0.06, 0, -1.33]]}, {"site": "Br2", "mean": -1.17, "tensor": [[-0.91, -0.29, 0.02], [-0.28, -1.25, 0.04], [0.02, 0.03, -1.34]]}], "infrared_active_frequencies_cm-1": [23, 37, 43, 44, 57, 59, 70, 74, 76, 78, 81, 84, 97, 99, 125, 139, 141, 142, 161, 168, 191, 207], "permittivity_that_each_adds": [0.05, 0.7, 0.09, 0.98, 1.06, 0.47, 0.01, 0.05, 0.05, 0.0, 0.06, 0.05, 0.0, 0.07, 0.0, 0.0, 0.48, 0.6, 0.0, 0.0, 0.57, 0.0], "other_optical_frequencies_cm-1": [8, 17, 34, 35, 36, 45, 45, 53, 53, 57, 60, 61, 66, 70, 75, 77, 78, 81, 82, 97, 119, 119, 120, 124, 128, 134, 135, 137, 138, 140, 140, 159, 206, 215, 216, 227], "highest_polar_longitudinal_frequency_cm-1": 218}, "ground_state": {"method": "r²SCAN+U+rVV10", "program": "dft", "energy_above_hull_meV_per_atom": 0, "magnetic_order": "antiferromagnetic"}, "notes_on_the_results": {"notes": ["Of the 5.29 that the ions add to the mean permittivity, 1.06 comes from the vibration at 57 cm⁻¹ (kinetic energy 68% Rb and 29% Br), 0.98 from that at 44 cm⁻¹ (81% Rb and 15% Br) and 0.70 from that at 37 cm⁻¹ (96% Rb). The polar vibrations' mean frequency, weighted by what each adds and taken over inverse squares, is 56 cm⁻¹. That leaves out those under 37 cm⁻¹, which together add only 0.05.", "The lowest optical vibration's kinetic energy is 81% Br and 18% Mn, and the highest one's 78% Mn and 22% Br.", "The lowest frequency is too near zero to tell whether the crystal would distort, since for such a vibration a real one under 20 cm⁻¹ can't be told from an imaginary one.", "For comparison, the crystal was relaxed again and calculated wholly in PBEsol, with a U of 3.9 eV on Mn, without dispersion forces. Its volume there is 1.2% larger. Its gap on the k-mesh is then 3.55 eV. That gives a mean electronic permittivity of 3.38 and a static one of 11.1, with the lowest vibration at 4 cm⁻¹. That relaxation, and any run in PBEsol with phonons or Berry phases, count in this record's times, but not in its values."]}, "run_times": {"this_property": ["r²SCAN+U+rVV10 finite-difference Γ-point phonons with their ground state (30 atoms, 16 k-points, spin-polarised): 38 min on 16 vCPUs (Intel Xeon).", "r²SCAN+U+rVV10 single point with Berry-phase polarisation, 31 runs (30 atoms, 16 k-points, spin-polarised): 12 to 70 s each on 16 vCPUs, summing to 18 min.", "HSE06 single point (30 atoms, 12 k-points, spin-polarised): 3.7 min on 16 vCPUs (Intel Xeon).", "HSE06 DFPT permittivity and Born charges with their ground state (30 atoms, 12 k-points, further k-points of its own for the field's response, spin-polarised): 19 min on 32 vCPUs (Intel Xeon).", "PBEsol+U single point (30 atoms, 16 k-points, spin-polarised): 35 s on 4 vCPUs (AMD EPYC).", "PBEsol+U single point (30 atoms, 45 k-points, spin-polarised): 35 s on 16 vCPUs (AMD EPYC).", "PBEsol+U relaxation (30 atoms, 16 k-points, spin-polarised, 5 steps): 25 s on 16 vCPUs (AMD EPYC).", "PBEsol+U single point with band energies, 2 runs (30 atoms, 45 k-points, spin-polarised): 42 s (bands at 13 k-points) and 96 s (bands at 33 k-points) on 16 vCPUs (AMD EPYC).", "PBEsol+U DFPT Γ-point phonons, permittivity and Born charges with their ground state (30 atoms, 16 k-points, further k-points of its own for the field's response, spin-polarised): 3.2 min on 16 vCPUs (AMD EPYC).", "Together these used 28 vCPU-hours."]}}